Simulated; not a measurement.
{"formula": "Na3Sc2MoO6", "space_group": "C2/m", "property": "Bader charges", "method": {"name": "r²SCAN+U (U = 2.7 eV on Mo), with Bader's analysis of the density", "program": "our DFT code", "known_error": "In our tests on over 100 crystals, our DFT code's and VASP's mean charges of an element differed by 0.01 e in the median, and by about 0.3 e at most, in perchlorates, where our DFT code's match a calculation with all the electrons."}, "notes": ["A Bader charge is not an oxidation state: in a salt it's usually smaller, and in an alloy it also counts how the atoms share the space.", "Our own script averages the atoms' charges, and gives any maximum of the density on a bond between two like atoms of a non-metal or metalloid to those atoms.", "The remaining notes are on the crystal's structure and ground state.", "The gap in r²SCAN+U may be too narrow, but a U on Mo or W can also open a gap in a crystal that is really a metal.", "r²SCAN+U can choose the wrong magnetic order, or give one to a crystal that really has none."], "values": {"mean_charges_e": {"Na": 0.86, "Sc": 2.05, "Mo": 1.85, "O": -1.42}, "mean_basin_volumes_Å3": {"Na": 7.8, "Sc": 8.3, "Mo": 12.9, "O": 14.5}}, "structure": {"cell": {"a": 5.473, "b": 9.48, "c": 5.694, "beta": 108.68}, "sites": [["Na", "2a", 0, 0, 0], ["Na", "4g", 0, 0.3347, 0], ["Sc", "4h", 0, 0.1668, 0.5], ["Mo", "2d", 0, 0.5, 0.5], ["O", "4i", 0.2308, 0, 0.7075], ["O", "8j", 0.2383, 0.3308, 0.7073]], "relaxed_in": "r²SCAN+U (U = 2.7 eV on Mo)", "starting_structure": "a calculated one from the Alexandria database"}, "ground_state": {"method": "r²SCAN+U", "program": "our DFT code", "energy_above_hull_meV_per_atom": 0, "magnetic_order": "antiferromagnetic"}, "run_times": {"this_property": ["Our DFT code, r²SCAN+U single point with Bader charges (24 atoms, 147 k-points, spin-polarised): 37 s on 16 vCPUs (Intel Xeon)."]}}